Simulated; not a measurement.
{"formula": "NbAu3Zn2", "space_group": "P4/mmm", "property": "Mössbauer parameters", "of": {"nucleus": "197Au"}, "method": {"name": "r²SCAN", "program": "dft", "known_error": "Those of linear gold(I) were 11 to 38% too small, and those of square-planar gold(III) up to 1.9 mm/s off, most of all where the measured one is near zero."}, "notes": ["Spin–orbit coupling is left out, which can move the gradients at and beside Au. In our tests it moved some heavy elements' by next to nothing, and Bi's in Bi₂Se₃ by over half.", "The line was fitted to shifts from −1.47 to +2.45 mm/s, so one outside that range may be further off."], "caution": "Some of these results are doubtful; see the notes after them.", "structure": {"cell": {"a": 2.983, "c": 10.949}, "sites": [["Nb", "1a", 0, 0, 0], ["Au", "1d", 0.5, 0.5, 0.5], ["Au", "2h", 0.5, 0.5, 0.1796], ["Zn", "2g", 0, 0, 0.3397]], "relaxed_in": "r²SCAN", "starting_structure": "a calculated one from the Alexandria database"}, "values": {"sites": {"Au1": {"isomer_shift_mm_per_s": null, "quadrupole_splitting_mm_per_s": 0.72, "Vzz_1e21_V_per_m2": 6.77, "asymmetry": 0, "Vzz_axis": "along c"}, "Au2": {"isomer_shift_mm_per_s": null, "quadrupole_splitting_mm_per_s": -0.29, "Vzz_1e21_V_per_m2": -2.69, "asymmetry": 0, "Vzz_axis": "along c"}}}, "ground_state": {"method": "r²SCAN", "program": "dft", "energy_above_hull_meV_per_atom": 10, "magnetic_order": "none"}, "notes_on_the_results": {"notes": ["The parameters are for atoms at rest. Velocities are for the γ ray of 77.3 keV. The splitting has the sign of eQVzz, for the ground level's tabulated quadrupole moment Q of +547 mb (Stone, IAEA, INDC(NDS)-0833, 2021). A site's number counts its element's sites in the structure's order.", "At Au1 the isomer shift comes out as +2.09 mm/s.", "At Au1, a coarser mesh of k-points changes the quadrupole splitting by 0.05 mm/s.", "At Au2 the isomer shift comes out as +3.31 mm/s.", "At Au2, a coarser mesh of k-points changes the quadrupole splitting by 0.03 mm/s.", "By Löwdin's projections in the DFT code, Au1's d orbitals hold 9.79 electrons, and dxy + dx²−y² − (dxz + dyz)/2 − dz² is 0.00, with z along the axis of Vzz; Au2's d orbitals hold 9.65 electrons, and dxy + dx²−y² − (dxz + dyz)/2 − dz² is +0.02, with z along the axis of Vzz. These counts move charge from anions to cations, so they compare only between sites with like neighbours, and to about 0.03 electron. A positive imbalance makes Vzz more positive, but uneven p orbitals, which aren't counted, often outweigh it.", "The isomer shift is against a source in Pt, from the density at the nucleus by a straight line that is fitted to the measured shifts of 12 sites. It misses those by nearly a fifth of their range, so the shift isn't given as a value."]}, "run_times": {"this_property": ["r²SCAN single point with electric field gradients (6 atoms, 3,920 k-points): 81 s on 4 vCPUs (Intel Xeon).", "r²SCAN single point with electric field gradients on a coarser k-mesh as a check (6 atoms, 1,800 k-points): 25 s on 4 vCPUs (Intel Xeon).", "r²SCAN single point (6 atoms, 864 k-points): 15 s on 4 vCPUs (AMD EPYC).", "Together these used 8.1 vCPU-minutes."]}}